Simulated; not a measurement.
{"formula": "Rb2SnBr3Cl", "space_group": "Immm", "property": "refractive index and optical absorption", "method": {"name": "r²SCAN+rVV10 by independent particles, moved to HSE06's gap, without excitons, local fields, phonons or spin–orbit coupling", "program": "dft", "known_error": "In our tests on 54 crystals with direct gaps over 1.2 eV, it missed the refractive index measured below the gap by 3% on average, while Abbe numbers were about a quarter too high, and absorption near the edge was often only half the measured."}, "notes": ["The onsets share the error of HSE06's gap. In our tests on 31 oxides and halides of Zn, Cd, Ga, In, Ge, Sn or Sb, HSE06's gap was nearly always narrower than the measured one, by 0.55 eV on average.", "If this is a halide perovskite, its gap with the coupling is far too narrow: in our tests by 0.5 eV with germanium, and in static cubic cells by 1.1 to 2.1 with tin and 1.5 with lead.", "Coordinates of k are in the reciprocal axes of the conventional cell.", "The remaining notes are on the crystal's structure and ground state.", "The gap of a halide in r²SCAN+rVV10 is typically 25 to 35% too narrow, by our tests.", "With spin–orbit coupling a gap in r²SCAN+rVV10 is usually too narrow, so it needn't be nearer the real one than the gap without."], "caution": "Some of these results are doubtful; see the notes after them.", "values": {"refractive_index_at_long_wavelengths": 2.05, "electronic_permittivity": 4.24, "refractive_index_at_589_nm": 2.14, "refractive_index_at_589_nm_by_polarisation": {"along a": 2.19, "along b": 2.24, "along c": 1.98}, "birefringence_at_long_wavelengths": 0.376, "birefringence_at_589_nm": 0.26, "abbe_number": null, "onset_of_direct_absorption_at_1_per_μm_eV": 1.58, "onset_above_band_gap_eV": 0.0, "onset_of_direct_absorption_at_10_per_μm_eV": 2.14, "direct_absorption_at_589_nm_per_μm": 9.9, "efficiency_of_an_ideal_solar_cell_0.5_μm_thick_by_direct_absorption_percent": 30.8}, "structure": {"cell": {"a": 5.463, "b": 5.696, "c": 17.275}, "sites": [["Rb", "4i", 0, 0, 0.3632], ["Sn", "2a", 0, 0, 0], ["Br", "2d", 0.5, 0, 0.5], ["Br", "4i", 0, 0, 0.1698], ["Cl", "2b", 0, 0.5, 0.5]], "relaxed_in": "r²SCAN+rVV10", "starting_structure": "a calculated one from the Alexandria database"}, "ground_state": {"method": "r²SCAN+rVV10", "program": "dft", "energy_above_hull_meV_per_atom": 65, "magnetic_order": "none"}, "notes_on_the_results": {"notes": ["Every transition is moved up by 0.33 eV, which makes the least direct gap 1.58 eV, as in HSE06. That is also its band gap.", "The transition across r²SCAN+rVV10's least direct gap, at the zone-boundary point k = (0.5, 0.5, 0), is allowed: its Kane energy 2|p|²/m is 4.65 eV, as a mean over polarisations (0.18 along a, 14 along b and 0.00 along c).", "Some polarisation reaches 1 per μm at 1.58 eV, and at 2.84 eV all of them do, a spread of 1.26 eV. By axis, it is first reached at 1.83 eV along a, 1.58 eV along b and 2.84 eV along c.", "Up to 9 eV, the mean ε₂, smoothed by 0.1 eV, has 6 peaks, of which the lowest in energy and the most prominent are 2.1 at 2.0 eV, 2.6 at 3.2 eV, 3.5 at 6.0 eV and 3.3 at 9.0 eV.", "Light of 589 nm lies above the direct gap, so the index there is the real part of a complex one, which we haven't tested and which can change fast with the wavelength. The mean index doesn't rise from 656 nm to 486, where it is 2.36 and 2.06, so it has no Abbe number.", "The mean indices, the absorption, its onsets and the efficiency are from n and k averaged over the three principal polarisations, whose permittivities are the eigenvalues of the complex tensor. The electronic permittivity is the mean of those eigenvalues in the static limit, and so needn't be the mean index squared. At 589 nm the three polarisations have indices of 1.98, 2.19 and 2.24, and coefficients 4πk/λ of under 0.01, 12 and 18 per μm. Where the polarisations differ much, a real film or powder can be far from their mean, depending on its grains' size and orientation.", "Sunlight (AM1.5G) offers 26.3 mA/cm² above the band gap of 1.58 eV, of which a film 500 nm thick on a mirror, with no reflection at its front, absorbs 26.2. With only the radiative loss of a perfect absorber with that gap, a film's efficiency would be 30.8%.", "Spin–orbit coupling, which is left out, narrows the least direct gap by 0.13 eV, and may move the onsets by as much."]}, "run_times": {"this_property": ["HSE06 single point with band energies (7 atoms, 64 k-points, bands at 1 k-point): 12 s on 16 vCPUs (Intel Xeon).", "r²SCAN+rVV10 single point with independent-particle optics (7 atoms, 64 k-points, 76 bands, k·p interpolation between the k-points): 75 s on 4 vCPUs (Intel Xeon).", "r²SCAN+rVV10 single point with independent-particle optics (7 atoms, 64 k-points, 1 k-point for the optics, 13 empty bands): 18 s on 4 vCPUs (Intel Xeon).", "Together these used 9.4 vCPU-minutes."]}}